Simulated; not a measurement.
{"compound": "Sn(C14H22N2)", "formula": "C14H22N2Sn", "g_per_mol": 337.1, "ligands_with_charges_guessed_from_their_bond_lengths": {"C14H22N2": "bound by 2 N"}, "crystal": "The start is a measured structure (at 153 K, Krupski et al., 2014, doi:10.1039/c3dt51961a; COD 7029263). As it's used here, it's in Cmcm and is made of molecules, with 2 C14H22N2Sn in a primitive cell.", "method": "Plane-wave PAW DFT in VASP 6.6.1, at 520 eV, without spin–orbit coupling. rev-vdW-DF2 relaxed the crystal, with its cell and in its starting symmetry unless a mode at Γ proved clearly unstable, and the free molecule. r²SCAN-D4, r²SCAN+rVV10 and, in all but the dearest crystals, PBE0-D4 are single points on those structures. The compound is taken to stay this crystal and to evaporate whole: melting, other crystal forms, the loss of a ligand and decomposition weren't calculated, so a value doesn't show that it can be sublimed. Each molecule is in a cube that keeps it over 9 Å from its images, with a dipole correction. The crystal's k-mesh is 3×3×1 for its energies, in a primitive cell of 6.3×6.3×19.7 Å. PBE0's exact exchange is cut off at 7 Å in both phases. No larger or smaller molecule was tried in the vapour. Every method shares rev-vdW-DF2's harmonic vibrations. The crystal has no thermal expansion or disorder, which overstates the entropy of sublimation and the pressure. The gas is ideal, with one conformer and any mirror image. Above its melting point the real pressure is the liquid's, which is lower. The vibrations come from finite differences, of 0.015 Å in the gas and 0.015 Å in the crystal, in a cell of 234 atoms at one k-point, with Phonopy and no dipole–dipole correction. Imaginary modes count as real, and none as under 8 cm⁻¹. By our own approximation, each group that can turn has a weak further spring, so that its entropy tends to a free rotor's and doesn't grow without limit.", "known_errors": ["In a check against measurements, rev-vdW-DF2 met our marks for enthalpies and temperatures, but missed our mark for changes between like compounds. They're mostly halides, carbonyls, cyclopentadienyls and β-diketonates, with no amide or alkoxide. Some vibrations, single points and gases' shapes were redone after its first scores.", "On 69 measured crystals the enthalpy's mean error was 13% in rev-vdW-DF2, 13% in r²SCAN-D4, 19% in r²SCAN+rVV10 and 11% in PBE0-D4, with biases of +8%, +3%, +17% and +3%. Part of that is the measurements', as two of one compound differ by 13% on average, in the 39 that have several. In rev-vdW-DF2 the change between 92 like pairs was off by 14 kJ/mol (81% of its mean size), with the right sign in 40 of the 53 changes of 10 kJ/mol or more.", "On 29, the kelvins at which a measured pressure is reached were off by 8%, 12%, 8% and 12%, in that order of methods, and the pressures by a mean 1.0, 1.6, 1.0 and 1.7 powers of ten. For the 16 metal-organics, hypothetical packings included, log10 of the calculated pressure over the measured one averaged +1.2, +1.9, +0.1 and +2.4, and 9 M(acac)3's entropies of sublimation were 12 to 20% too high, which r²SCAN+rVV10's high enthalpies offset.", "Hypothetical packings were off by 24% in 25 enthalpies and 15% in 6 temperatures, in rev-vdW-DF2. The worst temperature, ZrBr4's, was off by -44%.", "A second DFT program, our DFT code, repeated 44 early crystals' static energies on the same structures. It differed by a mean 1.5% in r²SCAN+rVV10, but was always lower in rev-vdW-DF2: by 4 to 7% for compounds with carbon, and by up to 18% for halides.", "In small crystals, 680 eV (six tested) or finer grids (five) moved the static energies by 0.6% at most. Another 3 Å on the least vacuum and the mesh's least repeat (eleven) moved them by up to 0.3%, or 2% in SbI3. A larger cell for the vibrations moved six crystals' entropies by up to 1.6%, and their lowest optical modes by up to 7%, but in 39 whose first cell had forces of over 0.04 eV/Å it moved the entropy by up to 6%, and in 17 of those a low mode by 10 to 58%. ", "For a random 30 early molecules of over 35 atoms, a longer search of the gas's shapes, from another seed, gained at most 0.6 kJ/mol (0.3% of the static energy). "], "spin": {"net_unpaired_electrons": "0", "about": "No other spin of the crystal's own molecule was calculated."}, "sublimation": [{"change": "Sn(C14H22N2), crystal → Sn(C14H22N2), gas", "static_energy_kJ_per_mol": {"rev-vdW-DF2": 112.2, "r²SCAN-D4": 107.2, "r²SCAN+rVV10": 118.1, "PBE0-D4": 117.0, "range": "10.9 kJ/mol, 10% of their mean size"}, "enthalpy_at_298_K_kJ_per_mol": {"rev-vdW-DF2": 109.3, "r²SCAN-D4": 104.2, "r²SCAN+rVV10": 115.1, "PBE0-D4": 114.1, "range": "10.9 kJ/mol, 10% of their mean size"}, "entropy_at_298_K_and_1_bar_J_per_mol_K": 202, "zero_point_change_kJ_per_mol": -0.8}], "vapour_pressure_over_the_crystal": {"°C": [25, 100, 150, 200], "log10_Pa": {"r²SCAN-D4": [-2.7, 1.0, 2.7, 4.0], "r²SCAN+rVV10": [-4.6, -0.6, 1.3, 2.8], "PBE0-D4": [-4.4, -0.4, 1.4, 2.9]}, "K_at_which_it_is_133_Pa_(1_Torr)": {"rev-vdW-DF2": 426, "r²SCAN-D4": 406, "r²SCAN+rVV10": 450, "PBE0-D4": 445, "range": "44 K, 10% of their mean size"}}, "parts_of_the_first_static_energy_kJ_per_mol": {"parting_the_rigid_molecules_in_rev-vdW-DF2": 114.7, "their_relaxing_in_the_gas_in_rev-vdW-DF2": -2.5, "the_D4_term_of_r²SCAN-D4": 71.7, "the_D4_term_of_PBE0-D4": 121.4}, "in_rev-vdW-DF2": {"mean_bonds_Å": {"measured": {"Sn–N": 2.088}, "relaxed_crystal": {"Sn–N": 2.12}, "gas": {"Sn–N": 2.1}}, "crystal": {"density_g_per_cm3": 1.566, "short_contacts_between_molecules_Å": {"H···H": 2.13, "C···H": 2.9, "C···C": 3.9, "Sn···C": 3.5}, "lowest_optical_modes_at_Γ_cm-1": "23 29 32 34 34 39 40 47 61 64 65 75", "space_group": "Cmcm", "hall_symbol": "-C 2c 2", "cell_Å_and_degrees": [6.856, 10.593, 19.69, 90.0, 90.0, 90.0], "fractional_sites": "Sn 0.5000 0.6866 0.7500; N 0.5000 0.8419 0.6821; C 0.5000 0.1915 0.7146; C 0.5000 0.0769 0.6793; C 0.5000 0.9591 0.7130; C 0.6855 0.8768 0.5737; C 0.5000 0.6809 0.5936; C 0.5000 0.8236 0.6075; H 0.5000 0.2810 0.6870; H 0.5000 0.0803 0.6241; H 0.7022 0.9790 0.5801; H 0.6822 0.8568 0.5188; H 0.8157 0.8311 0.5955; H 0.6306 0.6357 0.6154; H 0.5000 0.6630 0.5385"}, "gas": {"Sn(C14H22N2)": {"search": "The learned potential OrbMol-v2 relaxed 16 shaken starts, with any groups turned, and no other isomer tried. DFT relaxed the shape that it has in the crystal's start, and the potential's lowest. They ended within 0.3 kJ/mol.", "ligand_atoms_at_bonding_distance": "Sn has 2 N", "dipole_D": 1.7, "symmetry_within_0.3_Å": {"symmetry_number": 2}, "lowest_modes_cm-1": "37 51 88 112 126 138 145 160 167 186 193 206", "structure_Å": "Sn 1.037 -1.039 -0.419; N 0.460 0.936 -0.839; N -0.588 -0.807 0.891; C -2.301 3.035 0.587; C -2.848 2.124 1.492; C -1.211 2.666 -0.191; C -2.301 0.852 1.609; C -0.625 1.383 -0.102; C -1.193 0.438 0.836; C 1.818 3.007 -1.187; C 0.226 2.153 -3.011; C 2.305 0.949 -2.456; C -2.478 -2.345 1.454; C -0.886 -1.492 3.278; C -0.140 -3.119 1.582; C 1.162 1.774 -1.844; C -1.043 -1.893 1.796; H -2.721 4.037 0.484; H -3.705 2.400 2.110; H -0.812 3.400 -0.883; H -2.753 0.170 2.322; H 1.099 3.677 -0.703; H 2.368 3.585 -1.946; H 2.534 2.675 -0.420; H -0.643 2.742 -2.700; H 0.783 2.735 -3.762; H -0.148 1.236 -3.493; H 3.038 0.644 -1.691; H 1.926 0.048 -2.965; H 2.838 1.555 -3.204; H -3.223 -1.550 1.560; H -2.772 -3.180 2.109; H -2.512 -2.697 0.411; H -1.481 -0.615 3.557; H -1.187 -2.330 3.925; H 0.170 -1.259 3.484; H -0.199 -3.488 0.545; H 0.913 -2.892 1.819; H -0.462 -3.935 2.245"}}}, "doubts": ["Some of these results are doubtful; see the notes after them."], "notes_on_the_results": {"doubts": ["One k-point may be too few for the crystal's vibrations (its gap is 1.9 eV, and their cell has forces of up to 0.04 eV/Å), so the entropy and its lowest modes are less sure."]}, "run_times": ["r²SCAN single point on a molecule, to choose its spin, in VASP (39 atoms): 83 s on 16 vCPUs (AMD EPYC).", "rev-vdW-DF2 relaxation of a crystal and its cell in VASP (78 atoms): 372 s on 16 vCPUs (AMD EPYC).", "rev-vdW-DF2 force constants of a crystal by finite differences in VASP, 2 runs (234 atoms): 2,627 to 2,801 s each on 32 vCPUs (AMD EPYC).", "phonons and free energies from the force constants, in Phonopy (78 atoms): 3 s on 4 vCPUs (Intel Xeon).", "single points on a crystal, up to r²SCAN+rVV10, in VASP (78 atoms): 329 s on 16 vCPUs (AMD EPYC).", "single points on a crystal, up to PBE0, in VASP (78 atoms): 2,097 s on 16 vCPUs (AMD EPYC).", "rev-vdW-DF2 single point on a molecule in its crystal's shape, in VASP (39 atoms): 120 s on 16 vCPUs (AMD EPYC).", "a search of a molecule's shapes, with the learned potential OrbMol-v2 (39 atoms): 29 s on 8 vCPUs (Intel Xeon).", "rev-vdW-DF2 relaxation of a molecule in VASP, 2 runs (39 atoms): 509 to 563 s each on 16 vCPUs (AMD EPYC).", "rev-vdW-DF2 force constants of a molecule by finite differences in VASP, 2 runs (39 atoms): 2,306 to 2,445 s each on 16 vCPUs (AMD EPYC).", "single points on a molecule, up to r²SCAN+rVV10, in VASP (39 atoms): 377 s on 16 vCPUs (Intel Xeon).", "single points on a molecule, up to PBE0, in VASP (39 atoms): 501 s on 16 vCPUs (AMD EPYC)."]}